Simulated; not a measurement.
{"step": "SiCl2CH2CHCH2* → SiClCH2CHCH2* + Cl*", "face": "CoSi₂(111)", "about": "Part of a network of reactions for the thermal atomic layer deposition of CoSi2 on itself. The slab was cut from the crystal at rev-vdW-DF2's lattice (a = 5.349 Å), and is 10.7 Å thick, with its lowest 50% of atoms held and Si outermost. In rev-vdW-DF2 it had the lowest surface energy of 18 endings of 9 low-index faces that aren't polar, each in its smallest cell, at chemical potentials midway between those of the film's equilibria with its two neighbouring solids. In rev-vdW-DF2's tests of this slab with Cl, CO and an adatom, a finer k-mesh than the energies' moved an energy of adsorption by up to 0.02 eV (1.6%), a wider cell (where the site was the same) by 0.01 eV (1.2%), and more held layers by 0.09 eV (7.5%), where the percentages are of those energies' mean size.", "method": "Plane-wave PAW DFT in our DFT code. rev-vdW-DF2 made the structures and vibrations, from starts that learned potentials proposed, and r²SCAN+rVV10, optB88-vdW and RPBE are single points on those structures. optB88-vdW is close kin to rev-vdW-DF2, so their agreement shows little, and RPBE has no dispersion, so it binds large fragments too weakly. A star marks what is adsorbed. Each fragment is alone in its cell on a clean face, where a film that grows is crowded and rough. Energies are electronic, with no zero-point energy unless they say so. The slab is Co36Si72, with its lowest 54 atoms held, in a cell of 1.12 nm² by 27.5 Å, with a dipole correction. Its k-mesh is 2×2 shifted for structures and 3×3 shifted for energies, which are extrapolated from a Gaussian smearing of 0.2 eV. Each energy had a search for lower electronic states. rev-vdW-DF2's also tested for a magnet, and the other methods have spin only where it found one. Wavenumbers are with the slab held still, so by the reduced mass the stretch of a bond to one of its atoms is too low, by up to about half where that atom is much the lighter. Reactants and products are each at their lowest found, and apart, from runs that aren't among those timed here. Atoms count as bonded within 1.22 times the sum of their covalent radii plus 0.1 Å, and hollows of different stacking aren't told apart.", "search": "The learned potential PET-MAD began 18 scans and 40 guesses with the bonds half made, and refined the lowest, which it also tried at 24 other places. Another learned potential climbed from 32 copies of the lowest tops. DFT tried 4 of the lowest paths, and a lower one may exist. Moves between sites and conformers are taken to be faster than the step. One calculator jumped between all these structures, which is the likely cause of any warning on its trajectory's energy.", "known_errors": ["Against 15 barriers of small molecules on Ru, Rh, Ir and NiAl, derived from measurements (three are those of functionals that match molecular beams, one of them RPBE), the mean absolute error was 0.41 eV (46% of the mean size) in rev-vdW-DF2, 0.50 (55%) in r²SCAN+rVV10, 0.35 (39%) in optB88-vdW and 0.16 (18%) in RPBE. On average rev-vdW-DF2 put the 7 from the gas 0.56 eV (77%) too low, the 5 splittings on the surface 0.29 eV (31%) too low and the 3 recombinations 0.28 eV (22%) too high. In rev-vdW-DF2, 29 differences between them of over 0.2 eV (0.87 on average) were 58% off, and 86% had the right sign. So rev-vdW-DF2 missed our pass mark (0.2 eV and 25%, with differences under 50% off and 85% right in sign). RPBE met it. Trends between faces are barely tested. No measured case had a halogen, a precursor or a large ligand, or was on Mo or a silicide.", "A random 162 steps were searched again on PET-MAD alone, about three times as hard and from another seed. In rev-vdW-DF2 its top was over 0.1 eV lower (about 14% of a typical barrier) in 24, and that much higher in 11. Only 10 of the lower ones were converged saddles that lead to the products, and those were at most 0.5 eV lower.", "As a test of the program alone, VASP made r²SCAN+rVV10 single points on the same structures for 1099 steps of smaller fragments without spin. Its barriers differed from our DFT code's by a mean 0.004 eV (0.6% of their mean size), and by at most 0.03."], "outcome": "The top is a saddle that was converged on DFT's forces, with a negative curvature along its mode. DFT relaxations from its two sides gave the structures before and after it. Those could stop at 0.05 eV/Å, so either may be a shelf and no true minimum.", "top_above_the_reactants_eV": {"rev-vdW-DF2": 0.43, "r²SCAN+rVV10": 0.48, "optB88-vdW": 0.4, "RPBE": 0.44, "range": "0.08 eV, 18% of their mean size (0.08 eV without RPBE)"}, "reaction_energy_eV": {"rev-vdW-DF2": 0.2, "r²SCAN+rVV10": 0.14, "optB88-vdW": 0.19, "RPBE": 0.19, "range": "0.06 eV, 33% of their mean size (0.06 eV without RPBE)", "signs": "agree"}, "rates": {"about": "By transition-state theory, at kT/h over the highest in free energy of the top and the two sides, with no tunnelling, diffusion or count of equivalent paths. Where two fragments meet, a constant is per site, and is to be multiplied by both coverages. The adsorbate's atoms vibrate harmonically on a rigid slab, with imaginary modes and those under 50 cm⁻¹ raised to that, which understates the entropy of what is loosely bound.", "°C": [200, 300, 400], "forward": {"rev-vdW-DF2_zero_point_change_to_the_top_eV": -0.03, "rev-vdW-DF2_prefactor_over_the_top_at_300_°C_per_s": "4.9e+12", "log10_rate_constant_per_s": {"rev-vdW-DF2": [8.4, 9.2, 9.7], "r²SCAN+rVV10": [7.8, 8.7, 9.3], "optB88-vdW": [8.7, 9.5, 10.0], "RPBE": [8.3, 9.1, 9.6], "range": [0.9, 0.8, 0.7], "range_without_RPBE": [0.9, 0.8, 0.7]}}, "backward": {"rev-vdW-DF2_zero_point_change_to_the_top_eV": -0.01, "rev-vdW-DF2_prefactor_over_the_top_at_300_°C_per_s": "4.6e+12", "log10_rate_constant_per_s": {"rev-vdW-DF2": [10.3, 10.7, 11.0], "r²SCAN+rVV10": [9.1, 9.7, 10.2], "optB88-vdW": [10.6, 11.0, 11.2], "RPBE": [10.1, 10.6, 10.9], "range": [1.5, 1.3, 1.0], "range_without_RPBE": [1.5, 1.3, 1.0]}}}, "in_rev-vdW-DF2": {"apart": {"SiCl2CH2CHCH2*": "C to 1 Co and 1 Si (×2); Si to 1 Co and 2 Si", "SiClCH2CHCH2*": "C to 1 Co and 1 Si; C to 1 Si; Si to 1 Co and 1 Si", "Cl*": "Cl to 1 Co and 1 Si"}, "along_the_path": {"before": {"eV_against_the_top_on_the_structures_mesh": -0.25, "parting_Si9–Cl11_Å": 2.12, "bonded": "C to 1 Co and 1 Si; C to 1 Si; Si to 1 Co and 1 Si; Cl to 1 Si"}, "top": {"eV_against_the_top_on_the_structures_mesh": 0.0, "parting_Si9–Cl11_Å": 2.84, "bonded": "C to 1 Co and 1 Si; C to 1 Si; Si to 1 Co and 2 Si; Cl to 1 Si"}, "after": {"eV_against_the_top_on_the_structures_mesh": -0.26, "parting_Si9–Cl11_Å": 3.56, "bonded": "C to 1 Co and 1 Si; C to 1 Si; Si to 1 Co and 1 Si; Cl to 1 Co and 1 Si"}}, "at_the_top": {"bonds_to_the_slab_Å": {"C1–Co(s)": [2.18], "C1–Si(s)": [2.26], "C4–Si(s)": [1.94], "Si9–Co(s)": [2.19], "Si9–Si(s)": [2.59, 2.85], "Cl11–Si(s)": [2.21]}, "own_bonds_Å": {"C1–C4": 1.55, "C4–C6": 1.53, "C6–Si9": 1.9, "Si9–Cl10": 2.09}, "bader_charge_e": -1.25, "bader_charges_e": {"C1": -0.37, "C4": -0.54, "C6": -0.67, "Si9": 1.62, "Cl10": -0.73, "Cl11": -0.69}, "work_function_eV": {"clean": 5.15, "with_it": 4.75}, "d_band_centre_of_the_bonded_atoms_when_clean_eV": -1.26, "largest_move_of_a_slab_atom_Å": 0.2, "wavenumbers_cm-1": "86i 60 79 86 124 130 156 184 251 266 276 339 446 511 537 629 665 705 832 963 1018 1052 1072 1136 1177 1242 1360 1368 2806 2925 2945 2975 2987", "structure_Å": "C1 0.00 0.00 1.50; H2 0.41 0.85 2.06; H3 0.55 -0.90 1.87; C4 -1.50 -0.24 1.80; H5 -1.93 0.70 2.19; C6 -1.80 -1.42 2.73; H7 -2.77 -1.28 3.24; H8 -1.04 -1.56 3.51; Si9 -2.00 -2.99 1.68; Cl10 -1.71 -4.62 2.95; Cl11 -4.74 -3.49 2.22; Co(s) -0.28 0.57 -0.58; Si(s) 1.55 -0.57 -0.04; Si(s) -2.28 -0.51 0.04; Co(s) -2.26 -2.77 -0.49; Si(s) -0.25 -3.86 -0.01; Si(s) -4.21 -3.85 0.10"}}, "run_times": ["a search for a fragment's poses with the learned potential PET-MAD (119 atoms): 440 s on 16 vCPUs (AMD EPYC).", "a search for a step's saddles with the learned potential PET-MAD (119 atoms): 651 s on 16 vCPUs (AMD EPYC).", "rev-vdW-DF2 search for a saddle and its ends in our DFT code, with the learned potential PET-MAD choosing the steps, 2 runs (119 atoms): 428 to 985 s each on 16 vCPUs (AMD EPYC).", "rev-vdW-DF2 relaxation of a slab in our DFT code (108 atoms): 32 s on 16 vCPUs (AMD EPYC).", "rev-vdW-DF2 single point on a slab in our DFT code, with a search for lower electronic states, 3 runs (108 to 119 atoms): 19 to 351 s each on 16 vCPUs (AMD EPYC).", "r²SCAN+rVV10 single point on a slab in our DFT code, with a search for lower electronic states, 2 runs (108 to 119 atoms): 115 to 228 s each on 16 vCPUs (AMD EPYC).", "optB88-vdW single point on a slab in our DFT code, with a search for lower electronic states, 2 runs (108 to 119 atoms): 45 to 88 s each on 16 vCPUs (AMD EPYC).", "RPBE single point on a slab in our DFT code, with a search for lower electronic states, 2 runs (108 to 119 atoms): 34 to 80 s each on 16 vCPUs (AMD EPYC, Intel Xeon).", "searches for saddles and their ends with a learned potential, and not DFT (119 atoms): 11 s on one shared H100.", "rev-vdW-DF2 force constants of an adsorbate by finite differences in our DFT code, 2 runs (119 atoms): 819 to 934 s each on 16 vCPUs (AMD EPYC)."]}